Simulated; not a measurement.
{"formula": "NiCu", "space_group": "P6_3/mmc", "property": "plasma frequency and Fermi velocity", "method": {"name": "r²SCAN", "program": "The DFT code and BoltzTraP2 26.3.1", "known_error": "In our tests on 28 metals, its plasma frequencies missed the measured ones by 13% in the median and were mostly too high, most of all in the magnets Fe and FeSn, at 1.7 and 2.6 times the measured."}, "notes": ["BoltzTraP2 interpolated the bands from 350 irreducible k-points. The sums over the Fermi surface are at 300 K, without spin–orbit coupling. The plasma frequency is Drude's, unscreened. All electrons are taken to have one mean free path λ, which isn't calculated. Correlations that make electrons heavier are left out.", "These are the figures of the magnetic order that is given, and can change much with that order."], "caution": "The crystal's structure or ground state is in some doubt; see the notes after the results.", "structure": {"cell": {"a": 2.478, "c": 8.193}, "sites": [["Ni", "2c", "1/3", "2/3", 0.25], ["Cu", "2a", 0, 0, 0]], "relaxed_in": "r²SCAN", "starting_structure": "a calculated one from the Alexandria database"}, "values": {"plasma_frequency_eV": 5.62, "rms_fermi_velocity_1e5_m_per_s": 4.82, "resistivity_times_mean_free_path_1e-16_ohm_m2": 7.81, "lowest_plasma_frequency_eV": 4.92, "highest_plasma_frequency_eV": 5.94, "resistivity_times_mean_free_path_along_best_axis_1e-16_ohm_m2": 6.84, "resistivity_times_mean_free_path_along_worst_axis_1e-16_ohm_m2": 10.9}, "ground_state": {"method": "r²SCAN", "program": "dft", "energy_above_hull_meV_per_atom": 49, "magnetic_order": "antiferromagnetic", "kind_of_order_is_decided_in_this_method": false}, "notes_on_the_results": {"notes": ["The plasma frequency is 5.94 eV in the ab plane and 4.92 along c, with a root mean square of 5.62.", "The resistivity times λ is 6.84 × 10⁻¹⁶ Ω m² in the ab plane and 10.9 along c, with a harmonic mean of 7.81.", "The remaining notes are on the crystal's structure and ground state.", "Another structure of this formula, one from the Materials Project in space group R-3m, lies 10 meV per atom below the crystal.", "The magnetic order is undecided, since the lowest states are too close to rank with confidence. DFT often gives a metal weak moments that the real one lacks, so this one's may not be real."]}, "run_times": {"this_property": ["r²SCAN single point with band energies (4 atoms, 5,832 k-points, bands at 160 k-points, spin-polarised): 40 s on 4 vCPUs (AMD EPYC).", "r²SCAN single point with band energies, 2 runs (4 atoms, 5,832 k-points, spin-polarised): 15 s (bands at 350 k-points) and 17 s (bands at 320 k-points) on 16 vCPUs (AMD EPYC).", "BoltzTraP2, band interpolation and Boltzmann transport, 2 runs (4 atoms, 16 bands): 31 s (160 irreducible k-points) and 32 s (350 irreducible k-points) on 4 vCPUs (AMD EPYC).", "Together these used 15 vCPU-minutes."]}}